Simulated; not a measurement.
{"formula": "Ba2DySbO6", "space_group": "Fm-3m", "property": "dielectric response", "method": {"name": "r²SCAN perturbation theory, at 0 K", "program": "our DFT code", "known_error": "In our tests against measurements, in r²SCAN, electronic permittivities of main-group and closed-shell compounds were typically 4% too high (65 crystals), and static ones from 20 to 40 were 16% off (20, mostly measured at room temperature); in oxides with 4f in the core, three electronic ones were within 7% and four static ones under 30 were 1 to 22% off."}, "notes": ["The indices and the reflectance, at normal incidence, hold well below the gap and above the vibrations, and the polarisability is by Clausius and Mossotti's relation.", "Tensors have x along a and y in the plane of a and b, and a Born tensor is that of the atom at its site's listed position, with a row for each direction of the field.", "The listed frequencies are harmonic, at Γ and transverse, with each degenerate set given once. Stability away from Γ wasn't calculated.", "The values leave out spin–orbit coupling.", "The remaining notes are on the crystal's structure and ground state.", "Dy is calculated as trivalent, with its 4f electrons held in the core, so their moment and levels are left out. Its PAW file is pslibrary's, regenerated with an added f projector that was set by agreement with VASP.", "The gap in r²SCAN is usually too narrow, but the 4f levels that are left out, above all Pr's and Tb's, can really lie inside a wide gap, and make the real one narrower still.", "The ground state's values with spin–orbit coupling are our DFT code's without it, plus the changes that VASP finds in r²SCAN, since our DFT code can't add it with our PAW files that hold 4f electrons in the core."], "caution": "Some of these results are doubtful; see the notes after them.", "values": {"static_permittivity": 21.8, "electronic_permittivity": 3.97, "ionic_permittivity": 17.8, "refractive_index": 1.99, "principal_refractive_indices": [1.993, 1.993, 1.993], "birefringence": 0.0, "reflectance_below_the_gap": 0.11, "electronic_polarisability_Å3_per_formula_unit": 17.8, "static_permittivity_tensor": [[21.8, 0, 0], [0, 21.8, 0], [0, 0, 21.8]], "electronic_permittivity_tensor": [[3.97, 0, 0], [0, 3.97, 0], [0, 0, 3.97]], "born_charges_e": [{"site": "Ba", "mean": 2.72}, {"site": "Dy", "mean": 4.28}, {"site": "Sb", "mean": 4.91}, {"site": "O", "mean": -2.44, "tensor": [[-3.38, 0, 0], [0, -1.97, 0], [0, 0, -1.97]]}], "infrared_active_frequencies_cm-1": [107, 191, 322, 615], "permittivity_that_each_adds": [8.59, 5.73, 2.61, 0.91], "other_optical_frequencies_cm-1": [27, 101, 236, 372, 579, 764], "highest_polar_longitudinal_frequency_cm-1": 713}, "measured": ["Measured: static permittivity 17 (polycrystal, 97% dense, dielectric measurement at 3 MHz)."], "structure": {"cell": {"a": 8.434}, "sites": [["Ba", "8c", 0.25, 0.25, 0.25], ["Dy", "4a", 0, 0, 0], ["Sb", "4b", 0.5, 0.5, 0.5], ["O", "24e", 0.2639, 0, 0]], "relaxed_in": "r²SCAN", "starting_structure": "a measured one from the Crystallography Open Database"}, "ground_state": {"method": "r²SCAN", "program": "our DFT code", "energy_above_hull_meV_per_atom": 0, "magnetic_order_without_4f_moments": "none"}, "notes_on_the_results": {"notes": ["Of the 17.8 that the ions add to the mean permittivity, 8.59 comes from the vibration at 107 cm⁻¹ (kinetic energy 57% Ba, 17% O, 13% Dy and 13% Sb), 5.73 from that at 191 cm⁻¹ (59% Dy, 30% O and 10% Sb) and 2.61 from that at 322 cm⁻¹ (53% Sb and 44% O). The polar vibrations' mean frequency, weighted by what each adds and taken over inverse squares, is 138 cm⁻¹.", "The lowest optical vibration's kinetic energy is 100% O, and the highest one's 100% O.", "The lowest vibration at Γ, at 27 cm⁻¹, is too near zero to tell whether the crystal would distort.", "The structure's symmetry forbids piezoelectricity."]}, "run_times": {"this_property": ["Our DFT code, r²SCAN DFPT Γ-point phonons, permittivity and Born charges with their ground state (10 atoms, 4×4×4 k-mesh, 4×4×4 k-mesh for the field's response in a reduced basis, 8×8×8 k-mesh for the sum of the electric susceptibility): 5.1 min on 4 vCPUs (Intel Xeon 6975P-C)."]}}